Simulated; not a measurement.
{"formula": "K2Ba(SO4)2", "space_group": "R-3m", "property": "refractive index and optical absorption", "method": {"name": "r²SCAN by independent particles, moved to HSE06's gap, without excitons, local fields, phonons or spin–orbit coupling", "program": "dft", "known_error": "In our tests on 54 crystals with direct gaps over 1.2 eV, it missed the refractive index measured below the gap by 3% on average, while Abbe numbers were about a quarter too high, and absorption near the edge was often only half the measured."}, "notes": ["The onsets share the error of HSE06's gap. In our tests on 19 crystals other than halides to which it gave over 6 eV, HSE06 missed the measured gap, mostly an edge of absorption, by 0.65 eV on average, and was usually too narrow.", "The remaining notes are on the crystal's structure and ground state.", "The gap in r²SCAN is typically 20 to 30% too narrow, by our tests."], "values": {"refractive_index_at_long_wavelengths": 1.61, "electronic_permittivity": 2.6, "refractive_index_at_589_nm": 1.62, "birefringence_at_long_wavelengths": 0.003, "birefringence_at_589_nm": 0.004, "abbe_number": 81, "onset_of_direct_absorption_at_1_per_μm_eV": 8.22, "onset_above_band_gap_eV": 0.42, "onset_of_direct_absorption_at_10_per_μm_eV": 8.78, "direct_absorption_at_589_nm_per_μm": 0, "efficiency_of_an_ideal_solar_cell_0.5_μm_thick_by_direct_absorption_percent": 0.0}, "structure": {"cell": {"a": 5.531, "c": 21.504}, "sites": [["K", "6c", 0, 0, 0.202], ["Ba", "3a", 0, 0, 0], ["S", "6c", 0, 0, 0.4071], ["O", "6c", 0, 0, 0.3381], ["O", "18h", 0.1461, 0.8539, 0.5698]], "relaxed_in": "r²SCAN", "starting_structure": "a calculated one, made by putting other elements into a structure from the Materials Project or the Crystallography Open Database and relaxing it with the learned potential PET-OMat"}, "ground_state": {"method": "r²SCAN", "program": "dft", "energy_above_hull_meV_per_atom": 0, "magnetic_order": "none"}, "notes_on_the_results": {"notes": ["Every transition is moved up by 1.07 eV, which makes the least direct gap 7.81 eV, as in HSE06. That is also its band gap.", "The transition across r²SCAN's least direct gap, at Γ, is forbidden or nearly so: its Kane energy 2|p|²/m is under 0.01 eV. The first transition at that point whose mean Kane energy is 1 eV or more lies 0.89 eV higher.", "Direct absorption that is under 1 per μm, but can still matter in a thick piece, begins at the least direct gap of 7.81 eV.", "Some polarisation reaches 1 per μm at 8.14 eV, and at 8.82 eV all of them do, a spread of 0.68 eV. By axis, it is first reached at 8.14 eV across c and 8.82 eV along c.", "Up to 15 eV, the mean ε₂, smoothed by 0.1 eV, has peaks of 1.6 at 9.2 eV, 3.5 at 10.9 eV, 3.3 at 11.9 eV and 2.6 at 14.2 eV."]}, "run_times": {"this_property": ["HSE06 single point with band energies (13 atoms, 36 k-points, bands at 3 k-points): 14 s on 16 vCPUs (AMD EPYC).", "r²SCAN single point with independent-particle optics (13 atoms, 108 k-points, 96 bands, k·p interpolation between the k-points): 19 s on 4 vCPUs (AMD EPYC).", "r²SCAN single point with independent-particle optics (13 atoms, 108 k-points, 1 k-point for the optics, 36 empty bands): 6 s on 4 vCPUs (AMD EPYC).", "Together these used 5.4 vCPU-minutes."]}}